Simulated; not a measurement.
{"formula": "Ta3W", "space_group": "P4/mmm", "property": "surface energy and work function", "of": {"face": "(1 1 0)", "terminations": ["TaW, with 2 Ta at 1.63 Å beneath it as cut", "2 Ta, with TaW at 1.63 Å beneath it as cut"]}, "method": {"name": "r²SCAN on a slab", "program": "dft", "known_error": "In our r²SCAN tests, work functions were 0.2 eV too low on average and up to 0.7 (37 faces of 16 crystals), and five elements' mean surface energies within 21% of measurement; compounds' are untested."}, "notes": ["The surface stress is rough: in our test on one face of a metal, it went from 0.8 to 1.9 N/m with the mesh and the thickness.", "The cut breaks 28.2 Ta–Ta (2.83 to 3.26 Å) and 28.2 Ta–W (2.83 to 3.26 Å) bonds per nm², for the two new faces together.", "The slab's two sides differ, so its energy and stress are their means, and any pair of numbers is in the order of the terminations.", "The slab is bare and stoichiometric. A learned potential (PET-OMat) chose its cut and starting positions, from which r²SCAN relaxed it, with its middle held. A reconstruction may have been missed, and no other thickness was tried.", "The values leave out spin–orbit coupling."], "caution": "The crystal's structure or ground state is in some doubt; see the notes after the results.", "values": {"mean_surface_energy_J_per_m2": 3.12, "work_function_eV": [3.85, 3.84], "mean_tensile_surface_stress_averaged_over_directions_N_per_m": 0.4, "outer_atoms_move_out_from_slab_middle_A": [{"Ta": -0.06, "W": -0.35}, {"Ta": -0.17}]}, "structure": {"cell": {"a": 4.615, "c": 3.265}, "sites": [["Ta", "1a", 0, 0, 0], ["Ta", "2e", 0, 0.5, 0.5], ["W", "1c", 0.5, 0.5, 0]], "relaxed_in": "r²SCAN", "starting_structure": "a calculated one from the Alexandria database", "slab": {"atoms": 20, "thickness_A": 16.3, "surface_cell": {"a": 3.27, "b": 6.53, "gamma": 90.0}}}, "ground_state": {"method": "r²SCAN", "program": "dft", "energy_above_hull_meV_per_atom": 28, "magnetic_order": "none"}, "notes_on_the_results": {"notes": ["Another cut of this face gives 3.2 J/m², as the mean of its two sides.", "The remaining notes are on the crystal's structure and ground state.", "The crystal lies 28 meV per atom above another structure of this formula, one from Alexandria in space group Immm."]}, "run_times": {"this_property": ["The learned potential PET-OMat, first guess at the structure, which DFT may not use (4 atoms): 9 s on 4 vCPUs (AMD EPYC).", "The learned potential PET-OMat, screening and relaxations of candidate slabs, 4 runs (at most 112 atoms): from 22 s (1 face) to 1.9 min (13 faces) on 16 vCPUs, summing to 3.4 min.", "r²SCAN relaxation in a fixed cell, 4 runs (cell with vacuum): from 17 s (12 atoms, 96 k-points, 4 steps) to 1.7 min (40 atoms, 36 k-points, 6 steps) on 16 vCPUs (AMD EPYC), summing to 3.0 min.", "r²SCAN single point, 4 runs: from 11 s (4 atoms, 2,880 k-points) to 62 s (12 atoms, 204 k-points, cell with vacuum) on 4 vCPUs (AMD EPYC), summing to 2.2 min.", "r²SCAN single point, 4 runs: from 11 s (8 atoms, 1,700 k-points) to 85 s (40 atoms, 85 k-points, cell with vacuum) on 16 vCPUs (AMD EPYC), summing to 2.6 min.", "Together these used 2.6 vCPU-hours.", "These runs were for 4 cuts of its faces together."]}}